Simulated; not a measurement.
{"formula": "Li2BeSiO4", "space_group": "Pc", "property": "electronic permittivity and Born charges", "method": {"name": "HSE06 perturbation theory, with the ions held, on the structure from r²SCAN", "program": "dft", "known_error": "In our tests of HSE06 on 19 crystals without moments, the electronic permittivity was typically 2% from the measured one, and at worst 35% too low."}, "notes": ["The indices and the reflectance, at normal incidence, hold well below the gap and above the vibrations, and the polarisability is by Clausius and Mossotti's relation. A single permittivity is a mean over directions, and the single index and the reflectance follow from the mean electronic permittivity. The principal indices are listed lowest first, and the birefringence is their spread.", "Tensors have x along a and y in the plane of a and b, and a Born tensor is that of the atom at its site's listed position, with a row for each direction of the field. An element's sites are numbered in the structure's order.", "The structure's stability wasn't tested in HSE06.", "The remaining notes are on the crystal's structure and ground state.", "The gap in r²SCAN is typically 20 to 30% too narrow, by our tests."], "values": {"electronic_permittivity": 2.63, "refractive_index": 1.62, "principal_refractive_indices": [1.613, 1.623, 1.628], "birefringence": 0.015, "reflectance_below_the_gap": 0.056, "electronic_polarisability_Å3_per_formula_unit": 5.9, "electronic_permittivity_tensor": [[2.65, 0, 0], [0, 2.63, 0], [0, 0, 2.6]], "born_charges_e": [{"site": "Li1", "mean": 1.03, "tensor": [[1.06, -0.01, -0.03], [0.01, 1.03, -0.02], [0.02, 0.03, 1.02]]}, {"site": "Li2", "mean": 1.04, "tensor": [[1.07, -0.05, 0], [-0.01, 0.99, -0.01], [0.01, 0, 1.08]]}, {"site": "Be", "mean": 1.89, "tensor": [[1.88, -0.07, 0.14], [0.03, 1.97, 0.1], [-0.14, -0.13, 1.81]]}, {"site": "Si", "mean": 3.02, "tensor": [[3.08, 0.04, -0.09], [-0.01, 2.99, 0.08], [0.09, -0.1, 2.97]]}, {"site": "O1", "mean": -1.74, "tensor": [[-2.2, 0.11, -0.29], [0.09, -1.38, 0.07], [-0.28, 0.15, -1.65]]}, {"site": "O2", "mean": -1.75, "tensor": [[-1.46, -0.01, -0.13], [0.01, -2.02, -0.36], [-0.13, -0.41, -1.79]]}, {"site": "O3", "mean": -1.75, "tensor": [[-1.46, -0.08, 0.05], [-0.1, -2.14, -0.3], [0.07, -0.3, -1.64]]}, {"site": "O4", "mean": -1.74, "tensor": [[-1.97, -0.13, 0.35], [-0.12, -1.44, 0.14], [0.37, 0.23, -1.8]]}]}, "measured": ["Measured: refractive index 1.622 (liberite, at 589 nm, least principal value).", "Measured: refractive index 1.6332 (liberite, at 589 nm, middle principal value).", "Measured: refractive index 1.633 (at 589 nm, greatest principal value)."], "structure": {"cell": {"a": 4.691, "b": 4.933, "c": 7.675, "beta": 127.68}, "sites": [["Li", "2a", 0, 0.1649, 0], ["Li", "2a", 0.2525, 0.3243, 0.7523], ["Be", "2a", 0.5118, 0.1792, 0.5012], ["Si", "2a", 0.7609, 0.3209, 0.2501], ["O", "2a", 0.1371, 0.3006, 0.2805], ["O", "2a", 0.4536, 0.1423, 0.0341], ["O", "2a", 0.6398, 0.361, 0.7197], ["O", "2a", 0.8272, 0.1995, 0.4697]], "relaxed_in": "r²SCAN", "starting_structure": "a calculated one from the Materials Project"}, "ground_state": {"method": "r²SCAN", "program": "dft", "energy_above_hull_meV_per_atom": 0, "magnetic_order": "none"}, "run_times": {"this_property": ["HSE06 single point (16 atoms, 3×3×3 k-mesh): 10 s on 16 vCPUs (AMD EPYC).", "HSE06 DFPT permittivity and Born charges with their ground state (16 atoms, 3×3×3 k-mesh, further k-points of its own for the field's response): 31 s on 16 vCPUs (AMD EPYC).", "Together these used 11 vCPU-minutes."]}}